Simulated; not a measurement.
{"formula": "ZrO2", "space_group": "P2_1/c", "property": "the thermal expansion, the Grüneisen parameter, and the volume and bulk modulus when warm", "method": {"name": "quasi-harmonic phonons, starting from the crystal as relaxed in r²SCAN", "program": "The DFT code; the learned potential PET-OMAD; the learned potential PET-MAD; the learned potential PET-OMat", "settings": {"functional": "r2SCAN", "axes": false}, "run_in": "r²SCAN", "by_quantity": ["Grüneisen parameter: r²SCAN, quasi-harmonic to first order, at 300 K", "heat capacity: r²SCAN, quasi-harmonic to first order, at constant pressure, with the electrons' part, if any, at 300 K", "linear thermal expansion: r²SCAN, quasi-harmonic to first order, at 300 K; a mean over directions", "mean linear thermal expansion: r²SCAN, quasi-harmonic to first order; a mean over directions"], "in_general": "Phonons at a few wavevectors are calculated with the crystal pulled and pushed, after relaxing it in the chosen functional. Grüneisen's relation gives the expansion, at the volume of 0 K. Further anharmonicity and magnetic disorder are left out. For 50 simple crystals at 300 K, PBEsol and r²SCAN were typically 5–10% off measurement, and one time in ten a quarter off (Adachi, 2009; Corruccini and Gniewek, 1961; others). The DFT code gives the forces and stresses. Our own scripts take the compliance and the phonons by finite differences, and sum over the modes. Learned potentials, on structures that they relaxed, usually guide the choice of wavevectors and swelling.", "caveats": ["Learned potentials only chose its wavevectors and screened its stability.", "This first-order formula was chosen here over the full quasi-harmonic one because it matched measured expansions better, and this crystal may have been among those compared."]}, "caution": "Some of these results are doubtful; see the notes after them.", "values": {"mean_linear_thermal_expansion_at_300_K_by_r²SCAN_in_10⁻⁶/K": 6.2, "mean_linear_thermal_expansion_from_300_to_1000_K_by_r²SCAN_in_10⁻⁶/K": 7.4, "mean_Grüneisen_parameter_at_300_K_by_r²SCAN": 1.31, "thermal_pressure_coefficient_at_300_K_by_r²SCAN_in_MPa/K": 3.45, "Reuss_bulk_modulus_at_300_K_by_r²SCAN_in_GPa": null, "heat_capacity_at_constant_pressure_at_300_K_by_r²SCAN_in_J/(K·mol_of_atoms)": 19.0, "volume_at_300_K_with_vibrations_by_r²SCAN_in_Å³_per_atom": "11.92 (and 11.81 without them)", "mean_linear_thermal_expansion_at_300_K_in_the_full_quasi-harmonic_approximation_by_r²SCAN_in_10⁻⁶/K": 6.1, "share_of_the_positive_part_of_the_expansion_at_300_K_that_modes_with_a_negative_Grüneisen_parameter_cancel_by_r²SCAN_in_%": 1}, "structure": {"cell": {"a": 5.154, "b": 5.226, "c": 5.332, "beta": 99.41}, "sites": [["Zr", "4e", 0.2239, 0.0422, 0.2903], ["O", "4e", 0.0503, 0.7428, 0.5224], ["O", "4e", 0.4313, 0.1673, 0.6551]], "relaxed_in": "r²SCAN", "starting_structure": "a measured one from the Crystallography Open Database"}, "notes_on_the_results": {"notes": ["Thermal expansion, quasi-harmonic to first order, in the DFT code with r²SCAN. The phonons are frozen waves at 2 special wavevectors, in supercells of up to 48 atoms, with the crystal pulled and pushed by up to 0.8%. As a check, a set that samples the zone more coarsely (2 special wavevectors, in supercells of up to 24 atoms) gives a mean coefficient of 6.1 × 10⁻⁶/K and a mean Grüneisen parameter of 1.29. Both sets were chosen by the learned potentials PET-OMAD and PET-MAD, which give 4.5 and 6.2 × 10⁻⁶/K for the mean coefficient, on structures that the potentials relaxed and DFT didn't.", "At 300 K the mean linear coefficient is 6.2 × 10⁻⁶/K. The mean coefficient is 2.1 at 100 K, 4.8 at 200 K, 6.8 at 400 K, 7.2 at 500 K, 7.6 at 700 K, 7.8 at 1000 K and 7.9 at 1300 K, and averages 7.4 from 300 to 1000 K. The modes and the stiffness are kept as at 0 K, so a real crystal's coefficient usually rises further when hot.", "At 300 K the coefficient is the mean Grüneisen parameter, 1.31, times the heat capacity, 2.64 J/(K cm³), over three times the bulk modulus, 186.7 GPa by Reuss's bound, all at the volume that zero-point motion gives at 0 K. The first two multiply to the thermal pressure coefficient, by which the pressure rises at fixed volume: 3.45 MPa/K. The full quasi-harmonic approximation, which lets the crystal soften as it swells and here, as a simplification, takes each frequency as a straight line in the strain, gives 6.1 × 10⁻⁶/K, and in insulators tends to overshoot.", "The lowest third of the modes, at 183 cm⁻¹ on average and with 69% of their kinetic energy on Zr, have a Grüneisen parameter of 1.17, and add 2.3 × 10⁻⁶/K to the mean coefficient. For the middle third (353 cm⁻¹, 73% on O) those are 1.60 and 2.6, and for the highest (579 cm⁻¹, 96% on O) 1.11 and 1.3. In the coarser set of wavevectors the parameters differ from these by up to 0.06, and the frequencies by up to 2%. Modes with a negative Grüneisen parameter cancel under 1% of what the rest adds. In the coarser set that share is 6%.", "Zero-point motion changes the static crystal's volume by +0.64%, and warming to 300 K by a further +0.30%, which makes 11.92 Å³ per atom. The bulk modulus, 180.6 GPa in the static crystal, rises with that, where a crystal's usually falls. So the 189.5 GPa that it comes to when warm isn't counted as a result, and the coefficients, which are divided by it, are less sure. The heat capacity at 300 K is 18.9 J/(K·mol of atoms) at constant volume, and 19.0 at constant pressure.", "The calculated modes' frequencies follow, in cm⁻¹ at the volume of 0 K, with each one's Grüneisen parameter under an even pressure in brackets. At q = (1/4, 1/4, 0), which stands for 50.0% of the zone: 80 (0.39), 91 (1.73), 139 (1.51), 158 (1.95), 161 (1.78), 166 (2.83), 177 (0.66), 194 (1.15), 213 (0.93), 234 (2.08), 255 (−0.07), 277 (1.60), 288 (2.00), 296 (1.51), 303 (1.51), 308 (1.63), 316 (1.81), 333 (1.98), 346 (1.68), 366 (1.40), 371 (1.05), 376 (1.80), 406 (1.71), 448 (1.09), 466 (0.96), 469 (0.52), 500 (0.66), 521 (1.06), 531 (1.23), 546 (1.32), 556 (1.70), 581 (1.14), 666 (0.84), 678 (1.31), 741 (1.15), 762 (1.21). At q = (1/4, 1/4, −1/2), which stands for 50.0% of the zone: 107 (1.26), 134 (1.62), 139 (0.38), 149 (1.36), 170 (0.42), 173 (1.61), 201 (1.02), 205 (−0.23), 228 (1.88), 231 (1.44), 245 (−0.35), 270 (0.49), 274 (2.09), 284 (2.11), 307 (1.55), 314 (1.92), 336 (1.73), 353 (1.89), 362 (1.42), 382 (1.40), 392 (1.69), 429 (1.23), 434 (1.28), 450 (1.09), 459 (1.60), 464 (0.84), 471 (1.07), 504 (1.04), 524 (1.30), 536 (1.17), 548 (1.17), 576 (1.21), 653 (0.95), 674 (1.09), 725 (1.17), 748 (1.13). Here q is in the reciprocal axes of the conventional cell.", "In DFT the crystal is stable at the wavevectors that were calculated, near the volume that zero-point motion gives it, and hasn't been tested elsewhere. It is stable throughout the zone in the learned potentials PET-OMAD, PET-MAD and PET-OMat, on structures that the potentials relaxed and DFT didn't. Left out are defects, melting and other changes of phase, and any anharmonicity beyond the modes' shift with strain."]}, "run_times": {"this_calculation": ["The learned potential PET-OMAD, relaxation, and quasi-harmonic phonons in supercells (12-atom unit cell): 1.8 min on 4 vCPUs (AMD EPYC).", "The learned potential PET-MAD, relaxation, and quasi-harmonic phonons in supercells (12-atom unit cell): 2.5 min on 4 vCPUs (AMD EPYC).", "The learned potential PET-OMat, relaxation, and quasi-harmonic phonons in supercells (12-atom unit cell): 1.8 min on 4 vCPUs (AMD EPYC).", "r²SCAN single point, 66 runs: from 8 s (12 atoms, 150 k-points) to 58 s (24 atoms, 36 k-points) on 4 vCPUs, summing to 35 min.", "r²SCAN single point, 72 runs (48 atoms, 18 k-points): 13 to 68 s each on 16 vCPUs, summing to 31 min.", "Together these used 11 vCPU-hours."]}}